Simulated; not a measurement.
{"fragment": "C2H5", "formula": "C2H5", "face": "γ-TiAl(110)", "about": "Part of a network of reactions for the thermal atomic layer deposition of TiAl on itself. The slab was cut from the crystal at rev-vdW-DF2's lattice (a = 2.808, c = 4.064 Å), and is 8.4 Å thick, with its lowest 57% of atoms held and Al outermost. Its indices are those of the usual four-atom cell, whose a is √2 times that one. In rev-vdW-DF2 it had the lowest surface energy, by only 1 to 3%, of 8 endings of 5 low-index faces that aren't polar, each in its smallest cell, at chemical potentials midway between those of the film's equilibria with its two neighbouring solids. In rev-vdW-DF2's tests of this slab with Cl, CO and an adatom, a finer k-mesh than the energies' moved an energy of adsorption by up to 0.02 eV (1.3%), a wider cell (where the site was the same) by 0.02 eV (1.4%), and more held layers by 0.09 eV (6.0%), where the percentages are of those energies' mean size. The film is taken to be this form of the crystal, though it may grow in another, or be amorphous. The clean slab has no moment in rev-vdW-DF2, but r²SCAN+rVV10 has a magnetic state that is 5 meV an atom lower, which isn't used.", "method": "Plane-wave PAW DFT. rev-vdW-DF2 made the structures and vibrations, from starts that learned potentials proposed, and r²SCAN+rVV10, optB88-vdW and RPBE are single points on those structures. optB88-vdW is close kin to rev-vdW-DF2, so their agreement shows little, and RPBE has no dispersion, so it binds large fragments too weakly. A star marks what is adsorbed. Each fragment is alone in its cell on a clean face, where a film that grows is crowded and rough. Energies are electronic, with no zero-point energy unless they say so. The slab is Al48Ti36, with its lowest 48 atoms held, in a cell of 1.37 nm² by 25 Å, with a dipole correction. Its k-mesh is 2×2 shifted for structures and 3×3 for energies, which are extrapolated from a Gaussian smearing of 0.2 eV. Each energy had a search for lower electronic states. rev-vdW-DF2's also tested for a magnet, and the other methods have spin only where it found one. Free molecules and solids were relaxed in rev-vdW-DF2 too, in cells and meshes of their own, and each method has one cutoff for them and the slab. Atoms count as bonded within 1.22 times the sum of their covalent radii plus 0.1 Å, and hollows of different stacking aren't told apart. Wavenumbers are with the slab held still, so by the reduced mass the stretch of a bond to one of its atoms is too low, by up to about half where that atom is much the lighter.", "search": "The learned potential PET-MAD relaxed 40 starts, which were made by docking it at random sites. It then tried 16 changes to the lowest. Another learned potential relaxed 96 more starts. DFT relaxed 5 of the proposed structures.", "known_errors": ["Against 9 binding energies of H, O and small molecules on Ru, Rh and Ir, derived from measurements, the mean absolute error was 0.33 eV (29% of the mean size) in rev-vdW-DF2, 0.49 (43%) in r²SCAN+rVV10, 0.33 (29%) in optB88-vdW and 0.29 (25%) in RPBE. In rev-vdW-DF2, all of them were too strong. RPBE's error is mostly that of NH₃ and two alkanes, which it binds too weakly or not at all. In rev-vdW-DF2, 7 differences between them of over 0.2 eV (0.61 on average) were 25% off, and 100% had the right sign. So rev-vdW-DF2 missed our pass mark (0.2 eV and 25%, with differences under 50% off and 85% right in sign). Trends between faces are barely tested. No measured case had a halogen, a precursor or a large ligand, or was on Mo or a compound.", "A random 75 early fragments were searched again, about three times as hard and from another seed. In rev-vdW-DF2 that found a state over 0.1 eV lower (3% of a mean formation energy) in 6 of them, by at most 0.8 eV. The larger ones among them had had about 50 to 65 starts on PET-MAD, where later ones have 112."], "formation_energy_eV": {"reaction": "2 CH4(g) → C2H5* + 1.5 H2(g)", "rev-vdW-DF2": 1.26, "r²SCAN+rVV10": 1.42, "optB88-vdW": 1.18, "RPBE": 1.73, "range": "0.55 eV, 39% of their mean size (0.24 eV without RPBE)", "signs": "agree"}, "in_rev-vdW-DF2": {"bonded": "C to 1 Al", "bonds_to_the_slab_Å": {"C1–Al(s)": [2.01]}, "own_bonds_Å": {"C1–H2": 1.1, "C1–H3": 1.1, "C1–C4": 1.53, "C4–H5": 1.1, "C4–H6": 1.1, "C4–H7": 1.1}, "bader_charge_e": -0.72, "bader_charges_e": {"C1": -0.62, "H2": -0.02, "H3": -0.02, "C4": 0.02, "H5": -0.03, "H6": -0.01, "H7": -0.04}, "work_function_eV": {"clean": 4.29, "with_it": 4.38}, "largest_move_of_a_slab_atom_Å": 0.34, "structure_Å": "C1 0.00 0.00 2.36; H2 -0.79 0.71 2.66; H3 0.96 0.44 2.68; C4 -0.22 -1.35 3.04; H5 -1.19 -1.80 2.74; H6 -0.22 -1.28 4.14; H7 0.57 -2.08 2.77; Al(s) 0.03 -0.01 0.34"}, "run_times": ["a search for a fragment's poses with the learned potential PET-MAD (91 atoms): 267 s on 16 vCPUs (Intel Xeon).", "relaxations with a learned potential, and not DFT (91 atoms): 14 s on one shared H100.", "rev-vdW-DF2 relaxation of a slab, 6 runs (84 to 91 atoms): 24 to 435 s each on 16 vCPUs (AMD EPYC, Intel Xeon).", "rev-vdW-DF2 single point on a slab, with a search for lower electronic states, 3 runs (84 to 91 atoms): 22 to 388 s each on 16 vCPUs (AMD EPYC).", "r²SCAN+rVV10 single point on a slab, with a search for lower electronic states, 2 runs (84 to 91 atoms): 85 to 402 s each on 16 vCPUs (AMD EPYC, Intel Xeon).", "optB88-vdW single point on a slab, with a search for lower electronic states, 2 runs (84 to 91 atoms): 35 to 70 s each on 16 vCPUs (AMD EPYC, Intel Xeon).", "RPBE single point on a slab, with a search for lower electronic states, 2 runs (84 to 91 atoms): 26 to 96 s each on 16 vCPUs (AMD EPYC, Intel Xeon).", "rev-vdW-DF2 force constants of an adsorbate by finite differences in the DFT code, 2 runs (91 atoms): 203 to 325 s each on 16 vCPUs (AMD EPYC)."]}